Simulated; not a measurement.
{"formula": "Y3AsP2", "space_group": "P-3m1", "property": "Bader charges", "method": {"name": "r²SCAN, with Bader's analysis of the density", "program": "our DFT code", "known_error": "In our tests on over 100 crystals, our DFT code's and VASP's mean charges of an element differed by 0.01 e in the median, and by about 0.3 e at most, in perchlorates, where our DFT code's match a calculation with all the electrons."}, "notes": ["A Bader charge is not an oxidation state: in a salt it's usually smaller, and in an alloy it also counts how the atoms share the space.", "Our own script averages the atoms' charges, and gives any maximum of the density on a bond between two like atoms of a non-metal or metalloid to those atoms.", "Electrons between the atoms, as in an electride, count as an atom's unless the density has a maximum there."], "values": {"mean_charges_e": {"Y": 1.85, "As": -1.8, "P": -1.88}, "mean_basin_volumes_Å3": {"Y": 15.2, "As": 32.9, "P": 31.3}}, "structure": {"cell": {"a": 4.051, "c": 9.931}, "sites": [["Y", "1a", 0, 0, 0], ["Y", "2d", "1/3", "2/3", 0.328], ["As", "1b", 0, 0, 0.5], ["P", "2d", "1/3", "2/3", 0.8356]], "relaxed_in": "r²SCAN", "starting_structure": "a calculated one from the Open Quantum Materials Database"}, "ground_state": {"method": "r²SCAN", "program": "our DFT code", "energy_above_hull_meV_per_atom": 3, "magnetic_order": "none"}, "run_times": {"this_property": ["Our DFT code, r²SCAN single point with Bader charges (6 atoms, 576 k-points): 6 s on 4 vCPUs (AMD EPYC)."]}}